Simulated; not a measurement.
{"formula": "Ba2AuZn3Ge4", "space_group": "P-4m2", "property": "plasma frequency and Fermi velocity", "method": {"name": "r²SCAN", "program": "The DFT code and BoltzTraP2 26.3.1", "known_error": "In our tests on 28 metals, its plasma frequencies missed the measured ones by 13% in the median and were mostly too high, most of all in the magnets Fe and FeSn, at 1.7 and 2.6 times the measured."}, "notes": ["BoltzTraP2 interpolated the bands from 1507 irreducible k-points. The sums over the Fermi surface are at 300 K, without spin–orbit coupling. The plasma frequency is Drude's, unscreened. All electrons are taken to have one mean free path λ, which isn't calculated. Correlations that make electrons heavier are left out."], "structure": {"cell": {"a": 4.527, "c": 10.69}, "sites": [["Ba", "2g", 0, 0.5, 0.2496], ["Au", "1a", 0, 0, 0], ["Zn", "1b", 0.5, 0.5, 0], ["Zn", "2g", 0, 0.5, 0.6274], ["Ge", "1c", 0.5, 0.5, 0.5], ["Ge", "1d", 0, 0, 0.5], ["Ge", "2g", 0, 0.5, 0.8704]], "relaxed_in": "r²SCAN", "starting_structure": "a calculated one from the Alexandria database"}, "values": {"plasma_frequency_eV": 3.79, "rms_fermi_velocity_1e5_m_per_s": 6.77, "resistivity_times_mean_free_path_1e-16_ohm_m2": 24.6, "lowest_plasma_frequency_eV": 3.07, "highest_plasma_frequency_eV": 4.11, "resistivity_times_mean_free_path_along_best_axis_1e-16_ohm_m2": 20.9, "resistivity_times_mean_free_path_along_worst_axis_1e-16_ohm_m2": 38.2}, "ground_state": {"method": "r²SCAN", "program": "dft", "energy_above_hull_meV_per_atom": 41, "magnetic_order": "none"}, "notes_on_the_results": {"notes": ["The plasma frequency is 4.11 eV in the ab plane and 3.07 along c, with a root mean square of 3.79. On their own k-mesh, these sums have 0.26 states per eV and atom at the Fermi level.", "The resistivity times λ is 20.9 × 10⁻¹⁶ Ω m² in the ab plane and 38.2 along c, with a harmonic mean of 24.6."]}, "run_times": {"this_property": ["r²SCAN single point with band energies (10 atoms, 196 k-points, bands at 42 k-points): 26 s on 4 vCPUs (AMD EPYC).", "r²SCAN single point with band energies, 8 runs (10 atoms, 196 k-points): from 12 s (bands at 105 k-points) to 61 s (bands at 1,507 k-points) on 16 vCPUs (AMD EPYC), summing to 4.1 min.", "BoltzTraP2, band interpolation and Boltzmann transport, 5 runs (10 atoms, 6 bands): from 5 s (42 irreducible k-points) to 20 s (1,507 irreducible k-points) on 4 vCPUs (AMD EPYC), summing to 49 s.", "Together these used 71 vCPU-minutes."]}}